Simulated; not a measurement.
{"formula": "Tl2AlF5", "space_group": "Cmcm", "property": "orbital make-up of the electronic states", "method": {"name": "r²SCAN, with Löwdin's projections of the states", "program": "our DFT code", "known_error": "In our tests on 61 crystals, our DFT code and VASP agreed within 0.05 eV on a centre and 1 point on a share nine times in ten, but another choice of orbitals often changes a share by 10 to 60% of itself, and typically moves a centre by 0.1 eV, or by 0.3 for an early metal's d and 0.7 for a metal's p."}, "notes": ["Our DFT code projects the states on free atoms' orbitals, made orthogonal by Löwdin's method, and our own script averages over energy, so counts and shares are approximate.", "A shell's centre is the mean energy of the middle 80% of its filled states, over all its element's atoms, and its marks are the means around their 10% and 90% points. Its count includes its share of the bonds, so a formally empty shell has one too.", "What a shell has below the lowest energy that is counted, as in the 2s bands of N, O and F, is left out, so its count can be short.", "Energies are from the valence-band top, and states are counted down to −12 eV, or −17 for Tl 6s. A shell may have gaps between its marks, so its centre is a mean and needn't be a level. Weight in a distant band can pull a mark far out, and the centre too.", "The shares of the highest filled and the lowest empty state are means over any states that are degenerate with them. Those within 0.3 eV can differ, since a flatter band nearby can outweigh that state.", "The rest of the states lies in shells that aren't named, such as most elements' outer s, or in no orbital, as between the atoms.", "These states are calculated without spin–orbit coupling, which would split Tl 6p.", "The remaining notes are on the crystal's structure and ground state.", "Without spin–orbit coupling, the gap in r²SCAN of a halide of Tl or Pb is typically about 10% too narrow.", "With spin–orbit coupling a gap in r²SCAN is usually too narrow, so it needn't be nearer the real one than the gap without."], "structure": {"cell": {"a": 8.831, "b": 8.832, "c": 7.456}, "sites": [["Tl", "8g", 0.2494, 0.2521, 0.25], ["Al", "4a", 0, 0, 0], ["F", "4c", 0, 0.0043, 0.25], ["F", "8e", 0.203, 0, 0], ["F", "8f", 0, 0.203, 0.5049]], "relaxed_in": "r²SCAN", "starting_structure": "a calculated one from the Materials Project"}, "values": {"filled_shells": {"Tl 6s": {"electrons_per_atom": 1.8, "centre_eV": -1.84, "lower_mark_eV": -4.6, "upper_mark_eV": -0.3}, "Tl 6p": {"electrons_per_atom": 0.4, "centre_eV": -3.03, "lower_mark_eV": -4.4, "upper_mark_eV": -1.4}, "Al 3p": {"electrons_per_atom": 0.6, "centre_eV": -4.49, "lower_mark_eV": -6.1, "upper_mark_eV": -3.2}, "F 2p": {"electrons_per_atom": 5.7, "centre_eV": -2.92, "lower_mark_eV": -5.0, "upper_mark_eV": -1.4}}, "shares_within_0.3_eV_of_the_valence_band_top_percent": {"Tl 6s": 60, "F 2p": 39, "Tl 6p": 1, "the rest": 1}, "shares_within_0.3_eV_of_the_conduction_band_bottom_percent": {"Tl 6p": 88, "F 2p": 6, "Tl 6s": 1, "the rest": 5}, "shares_of_the_highest_filled_state_percent": {"Tl 6s": 60, "F 2p": 39}, "shares_of_the_lowest_empty_state_percent": {"Tl 6p": 88, "F 2p": 7, "the rest": 5}}, "ground_state": {"method": "r²SCAN", "program": "our DFT code", "energy_above_hull_meV_per_atom": 12, "magnetic_order": "none"}, "notes_on_the_results": {"notes": ["The remaining notes are on the crystal's structure and ground state.", "The crystal's structure is within 0.1 Å of space group P4/mmm."]}, "run_times": {"this_property": ["Our DFT code, r²SCAN single point with density of states (16 atoms, 4×4×4 k-mesh, 648-point k-mesh for the density of states): 23 s on 16 vCPUs (AMD EPYC)."]}}